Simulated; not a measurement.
{"material": "monolayer MoS₂ on Rh(110)", "family": "contacts to monolayer semiconductors", "design": {"channel": "MoS2", "contact": "Rh", "face": "(110)"}, "system": "monolayer MoS₂ on Rh(110)", "channel": "MoS₂", "contact": "Rh", "contact_structure": "fcc", "contact_face": "(110)", "method": "One unstrained sheet on a slab of the contact, relaxed in r²SCAN+rVV10 by our DFT code, with 0.1 eV of Gaussian smearing, from a structure that the learned potential PET-MAD had chosen and relaxed. The Fermi level and the electrostatic potential are from r²SCAN+rVV10 single points in our DFT code. The work of separation is from r²SCAN+rVV10 single points on the whole and its two parts, in our DFT code. The free sheet's HSE06 band edges, from our DFT code, with corrections for spin–orbit coupling and the k-mesh from r²SCAN+rVV10 in VASP 6.6.1 (our patched build), are placed by the electrostatic potential at the sheet's innermost atoms. The values are the cells' weighted mean. The sheet can shift the work function even of this contact's underside, so that is taken from a single point on each bare slab, with the contact's atoms left in place, in r²SCAN+rVV10 in our DFT code. The change in the vacuum level is counted from that bare underside too, so it includes any change that the sheet makes by moving the contact's top atoms.", "check_against_measurements": {"summary": "Against published spectra of 18 monolayers on clean conductors (such as those of Bruix et al.), hole barriers were 0.20 eV off (root mean square, and 0.64 at worst), and the change from one channel to another 0.13 eV off, while three monolayer transistors' electron barriers (Xing et al. and Liu et al.) were 0.16 to 0.63 eV under the calculated ones. The change from one contact to another is much less sure: in those spectra it was 0.23 eV off, no better than predicting no change (0.20), and in devices, mostly of thicker flakes that were calculated as one sheet, it was 0.34 eV off against 0.42, a gain that rests on one laboratory's series, with only 5 of 14 large calculated changes measured at half their size or more. One more measured contact gave no result, as its relaxation didn't settle. A later comparison, with one spectrum each of MoSSe, WSSe, PtTe₂, phosphorene, arsenene and PbI₂ (such as that of Sakano et al.), was worse: their hole barriers were 0.38 eV off (0.73 for phosphorene), and a change of channel 0.41 eV, against 0.73 for predicting none. Beyond those, only the dichalcogenides of Mo and W, PtSe₂, InSe and GaSe were compared. The other properties, the metallic compounds and most of the other contacts weren't.", "properties": {"electron barrier": {"bar": "missed, with an error of 0.23 eV in a change of contact in spectra, against 0.20 for predicting no change, though it met the bar in devices and, over all the spectra, for a change of channel", "least_change_taken_as_resolved": "0.45 eV"}, "hole barrier": {"bar": "missed, with an error of 0.23 eV in a change of contact in spectra, against 0.20 for predicting no change, though it met the bar in devices and, over all the spectra, for a change of channel", "least_change_taken_as_resolved": "0.45 eV"}}, "failed": {"a barrier's change between two contacts, against spectra": "an error in a change of 0.23 eV, against a bar of 0.40 and 0.20 for predicting no change, though it beat that against devices"}}, "limits": "This is an ideal, clean and static contact to an undoped sheet, unlike a metal that is evaporated straight onto one. The free sheet's edges are moved rigidly, which leaves out the contact's screening of the gap and the mixing of their states. Barriers read from transistors can be far lower. Only pure Fe, Co and Ni have spin, and no charge density wave is looked for, though a contact's free top layer can relax into one. A thin slab's work function and the change in its vacuum level swing with its thickness, and the sheet can settle differently on each slab. Here the two slabs' changes are 0.18 eV apart (3.9% of the work function).", "caution": "Some of these results are doubtful; see the notes after them.", "definitions": "The electron barrier is the sheet's conduction edge less the Fermi level, and the hole barrier the Fermi level less its valence edge. The spacing is between the two facing planes of atoms. The work of separation parts the two without letting either relax.", "free_sheet": {"structure": "2H", "lattice_A": [3.172, 3.172], "ionisation_energy_eV": 6.305, "electron_affinity_eV": 4.228}, "values": {"electron_barrier_eV": 0.833, "hole_barrier_eV": 1.244, "work_function_of_slab_underside_eV": 4.571, "vacuum_level_change_on_adding_sheet_eV": 0.416, "rigid_work_of_separation_J_per_m2": 1.994, "spacing_between_outer_planes_A": 2.123}, "cells": [{"contact_thickness": "6 planes", "contact_strains": [0.0258, -0.0228], "area_A2": 61.01, "weight": 0.5, "values": {"electron_barrier_eV": 0.801, "hole_barrier_eV": 1.277, "work_function_of_slab_underside_eV": 4.453, "vacuum_level_change_on_adding_sheet_eV": 0.506, "rigid_work_of_separation_J_per_m2": 2.0, "spacing_between_outer_planes_A": 2.141}, "largest_force_eV_per_A": 0.015, "structure_from_learned_potential": {"cell_A": [[0.0, 5.495, 0.0], [-11.103, -2.747, 0.0], [0.0, 0.0, 25.878]], "symbols": ["Mo", "S", "S", "Mo", "S", "S", "Mo", "S", "S", "Mo", "S", "S", "Mo", "S", "S", "Mo", "S", "S", "Mo", "S", "S", "Rh", "Rh", "Rh", "Rh", "Rh", "Rh", "Rh", "Rh", "Rh", "Rh", "Rh", "Rh", "Rh", "Rh", "Rh", "Rh", "Rh", "Rh", "Rh", "Rh", "Rh", "Rh", "Rh", "Rh", "Rh", "Rh", "Rh", "Rh", "Rh", "Rh", "Rh", "Rh", "Rh", "Rh", "Rh", "Rh"], "positions_A": [[-13.75, 3.696, 17.288], [-13.772, 5.525, 18.849], [-13.805, 5.519, 15.72], [-10.568, 3.684, 17.301], [-10.6, 5.525, 18.846], [-10.601, 5.519, 15.751], [-12.188, 6.442, 17.289], [-12.166, 8.272, 18.849], [-12.13, 8.264, 15.72], [-7.418, 3.676, 17.323], [-7.417, 5.528, 18.858], [-7.416, 5.51, 15.776], [-9.005, 6.451, 17.299], [-9.004, 8.268, 18.876], [-8.96, 8.247, 15.696], [-4.268, 3.684, 17.302], [-4.234, 5.525, 18.848], [-4.232, 5.519, 15.752], [-5.829, 6.452, 17.3], [-5.831, 8.268, 18.878], [-5.872, 8.249, 15.698], [-0.066, 0.0, 13.6], [-3.745, 0.0, 13.548], [-7.402, 0.002, 13.536], [0.042, 2.747, 13.545], [-3.635, 2.747, 13.596], [-7.405, 2.751, 13.657], [-9.251, 1.394, 12.259], [-1.851, 4.119, 12.245], [-5.553, 4.1, 12.254], [-9.251, -1.394, 12.253], [-1.85, 1.371, 12.245], [-5.553, 1.394, 12.259], [-7.402, 0.0, 10.963], [0.0, 2.747, 10.963], [-3.701, 2.747, 10.963], [-7.402, 2.747, 10.963], [0.0, 5.495, 10.963], [-3.701, 0.0, 10.963], [-5.552, 4.121, 9.568], [-9.252, -1.374, 9.568], [-1.85, 1.374, 9.568], [-5.552, 1.374, 9.568], [-9.252, 1.374, 9.568], [-1.85, 4.121, 9.568], [-3.701, 2.747, 8.197], [-7.402, 2.747, 8.197], [0.0, 0.0, 8.197], [-3.701, 0.0, 8.197], [-7.402, 0.0, 8.197], [0.0, 2.747, 8.197], [-1.85, 1.374, 7.0], [-5.552, 1.374, 7.0], [-9.252, 1.374, 7.0], [-1.85, 4.121, 7.0], [-5.552, 4.121, 7.0], [-9.252, -1.374, 7.0]]}, "structure_after_dft": {"cell_A": [[0.0, 5.495, 0.0], [-11.103, -2.747, 0.0], [0.0, 0.0, 25.878]], "symbols": ["Mo", "S", "S", "Mo", "S", "S", "Mo", "S", "S", "Mo", "S", "S", "Mo", "S", "S", "Mo", "S", "S", "Mo", "S", "S", "Rh", "Rh", "Rh", "Rh", "Rh", "Rh", "Rh", "Rh", "Rh", "Rh", "Rh", "Rh", "Rh", "Rh", "Rh", "Rh", "Rh", "Rh", "Rh", "Rh", "Rh", "Rh", "Rh", "Rh", "Rh", "Rh", "Rh", "Rh", "Rh", "Rh", "Rh", "Rh", "Rh", "Rh", "Rh", "Rh"], "positions_A": [[-13.739, 3.682, 17.274], [-13.777, 5.512, 18.828], [-13.824, 5.503, 15.705], [-10.559, 3.676, 17.29], [-10.599, 5.516, 18.827], [-10.618, 5.502, 15.723], [-12.194, 6.429, 17.274], [-12.158, 8.258, 18.828], [-12.108, 8.249, 15.704], [-7.416, 3.665, 17.294], [-7.415, 5.514, 18.827], [-7.415, 5.5, 15.734], [-9.008, 6.435, 17.274], [-8.993, 8.251, 18.846], [-8.968, 8.236, 15.673], [-4.272, 3.676, 17.289], [-4.231, 5.516, 18.826], [-4.211, 5.504, 15.722], [-5.823, 6.435, 17.273], [-5.838, 8.251, 18.844], [-5.867, 8.237, 15.674], [-0.107, -0.006, 13.583], [-3.768, -0.006, 13.543], [-7.404, -0.002, 13.53], [0.063, 2.742, 13.541], [-3.593, 2.742, 13.58], [-7.398, 2.75, 13.608], [-9.253, 1.381, 12.259], [-1.851, 4.121, 12.236], [-5.551, 4.116, 12.253], [-9.254, -1.379, 12.254], [-1.85, 1.373, 12.236], [-5.549, 1.381, 12.258], [-7.402, 0.0, 10.958], [0.0, 2.747, 10.958], [-3.701, 2.747, 10.958], [-7.402, 2.747, 10.958], [0.0, 5.495, 10.958], [-3.701, 0.0, 10.958], [-5.552, 4.121, 9.575], [-9.252, -1.374, 9.575], [-1.85, 1.374, 9.575], [-5.552, 1.374, 9.575], [-9.252, 1.374, 9.575], [-1.85, 4.121, 9.575], [-3.701, 2.747, 8.221], [-7.402, 2.747, 8.221], [0.0, 0.0, 8.221], [-3.701, 0.0, 8.221], [-7.402, 0.0, 8.221], [0.0, 2.747, 8.221], [-1.85, 1.374, 7.014], [-5.552, 1.374, 7.014], [-9.252, 1.374, 7.014], [-1.85, 4.121, 7.014], [-5.552, 4.121, 7.014], [-9.252, -1.374, 7.014]]}}, {"contact_thickness": "7 planes", "contact_strains": [0.0258, -0.0228], "area_A2": 61.01, "weight": 0.5, "values": {"electron_barrier_eV": 0.865, "hole_barrier_eV": 1.212, "work_function_of_slab_underside_eV": 4.689, "vacuum_level_change_on_adding_sheet_eV": 0.326, "rigid_work_of_separation_J_per_m2": 1.988, "spacing_between_outer_planes_A": 2.105}, "largest_force_eV_per_A": 0.011, "structure_from_learned_potential": {"cell_A": [[0.0, 5.495, 0.0], [-11.103, -2.747, 0.0], [0.0, 0.0, 27.231]], "symbols": ["Mo", "S", "S", "Mo", "S", "S", "Mo", "S", "S", "Mo", "S", "S", "Mo", "S", "S", "Mo", "S", "S", "Mo", "S", "S", "Rh", "Rh", "Rh", "Rh", "Rh", "Rh", "Rh", "Rh", "Rh", "Rh", "Rh", "Rh", "Rh", "Rh", "Rh", "Rh", "Rh", "Rh", "Rh", "Rh", "Rh", "Rh", "Rh", "Rh", "Rh", "Rh", "Rh", "Rh", "Rh", "Rh", "Rh", "Rh", "Rh", "Rh", "Rh", "Rh", "Rh", "Rh", "Rh", "Rh", "Rh", "Rh"], "positions_A": [[-16.92, 0.962, 18.653], [-16.919, 2.778, 20.231], [-16.962, 2.757, 17.05], [-13.738, 0.953, 18.64], [-13.758, 2.781, 20.202], [-13.791, 2.775, 17.073], [-15.356, 3.689, 18.655], [-15.325, 5.529, 20.201], [-15.324, 5.522, 17.105], [-10.556, 0.942, 18.654], [-10.587, 2.781, 20.202], [-10.586, 2.775, 17.104], [-12.173, 3.699, 18.642], [-12.154, 5.528, 20.201], [-12.118, 5.521, 17.075], [-7.404, 0.934, 18.679], [-7.404, 2.786, 20.214], [-7.404, 2.766, 17.131], [-8.991, 3.707, 18.654], [-8.991, 5.525, 20.231], [-8.944, 5.503, 17.05], [0.042, 0.001, 14.907], [-3.643, 0.001, 14.965], [-7.408, 0.005, 15.038], [-0.058, 2.749, 14.967], [-3.741, 2.749, 14.908], [-7.401, 2.75, 14.895], [-9.249, 1.351, 13.616], [-1.849, 4.119, 13.61], [-5.555, 4.144, 13.623], [-9.249, -1.351, 13.622], [-1.851, 1.371, 13.61], [-5.555, 1.35, 13.618], [-7.402, 0.0, 12.286], [0.0, 2.747, 12.286], [-3.701, 2.747, 12.286], [-7.402, 2.747, 12.286], [0.0, 5.495, 12.286], [-3.701, 0.0, 12.286], [-5.552, 4.121, 10.946], [-9.252, -1.374, 10.946], [-1.85, 1.374, 10.946], [-5.552, 1.374, 10.946], [-9.252, 1.374, 10.946], [-1.85, 4.121, 10.946], [-3.701, 2.747, 9.575], [-7.402, 2.747, 9.575], [0.0, 0.0, 9.575], [-3.701, 0.0, 9.575], [-7.402, 0.0, 9.575], [0.0, 2.747, 9.575], [-1.85, 1.374, 8.228], [-5.552, 1.374, 8.228], [-9.252, 1.374, 8.228], [-1.85, 4.121, 8.228], [-5.552, 4.121, 8.228], [-9.252, -1.374, 8.228], [-11.103, -2.747, 7.0], [-3.701, 0.0, 7.0], [-7.402, 0.0, 7.0], [-11.103, 0.0, 7.0], [-3.701, 2.747, 7.0], [-7.402, 2.747, 7.0]]}, "structure_after_dft": {"cell_A": [[0.0, 5.495, 0.0], [-11.103, -2.747, 0.0], [0.0, 0.0, 27.231]], "symbols": ["Mo", "S", "S", "Mo", "S", "S", "Mo", "S", "S", "Mo", "S", "S", "Mo", "S", "S", "Mo", "S", "S", "Mo", "S", "S", "Rh", "Rh", "Rh", "Rh", "Rh", "Rh", "Rh", "Rh", "Rh", "Rh", "Rh", "Rh", "Rh", "Rh", "Rh", "Rh", "Rh", "Rh", "Rh", "Rh", "Rh", "Rh", "Rh", "Rh", "Rh", "Rh", "Rh", "Rh", "Rh", "Rh", "Rh", "Rh", "Rh", "Rh", "Rh", "Rh", "Rh", "Rh", "Rh", "Rh", "Rh", "Rh"], "positions_A": [[-16.915, 0.94, 18.621], [-16.927, 2.757, 20.186], [-16.955, 2.734, 17.007], [-13.73, 0.934, 18.623], [-13.763, 2.764, 20.176], [-13.801, 2.751, 17.05], [-15.358, 3.673, 18.631], [-15.324, 5.512, 20.173], [-15.306, 5.502, 17.073], [-10.549, 0.925, 18.631], [-10.584, 2.765, 20.173], [-10.602, 2.755, 17.072], [-12.179, 3.681, 18.623], [-12.145, 5.511, 20.175], [-12.107, 5.498, 17.05], [-7.402, 0.914, 18.635], [-7.403, 2.763, 20.173], [-7.403, 2.752, 17.084], [-8.994, 3.687, 18.621], [-8.981, 5.504, 20.186], [-8.952, 5.481, 17.006], [0.054, -0.006, 14.907], [-3.637, -0.004, 14.965], [-7.403, 0.004, 15.027], [-0.064, 2.745, 14.966], [-3.754, 2.741, 14.908], [-7.402, 2.742, 14.89], [-9.252, 1.36, 13.61], [-1.851, 4.122, 13.607], [-5.554, 4.135, 13.618], [-9.25, -1.359, 13.616], [-1.849, 1.375, 13.606], [-5.553, 1.361, 13.609], [-7.402, 0.0, 12.284], [0.0, 2.747, 12.284], [-3.701, 2.747, 12.284], [-7.402, 2.747, 12.284], [0.0, 5.495, 12.284], [-3.701, 0.0, 12.284], [-5.552, 4.121, 10.956], [-9.252, -1.374, 10.956], [-1.85, 1.374, 10.956], [-5.552, 1.374, 10.956], [-9.252, 1.374, 10.956], [-1.85, 4.121, 10.956], [-3.701, 2.747, 9.584], [-7.402, 2.747, 9.584], [0.0, 0.0, 9.584], [-3.701, 0.0, 9.584], [-7.402, 0.0, 9.584], [0.0, 2.747, 9.584], [-1.85, 1.374, 8.254], [-5.552, 1.374, 8.254], [-9.252, 1.374, 8.254], [-1.85, 4.121, 8.254], [-5.552, 4.121, 8.254], [-9.252, -1.374, 8.254], [-11.103, -2.747, 7.018], [-3.701, 0.0, 7.018], [-7.402, 0.0, 7.018], [-11.103, 0.0, 7.018], [-3.701, 2.747, 7.018], [-7.402, 2.747, 7.018]]}}], "notes_on_the_results": {"notes": ["the sheet is chemically bound, by over 1 J/m², so mixed states may lie in its gap, and the barriers only say where the free sheet's edges would lie"]}, "run_times": ["starting structure from the learned potential PET-MAD, 2 runs (57 to 63 atoms): 41 to 64 s each on 16 vCPUs (AMD EPYC, Intel Xeon).", "r²SCAN+rVV10 relaxation in our DFT code, 2 runs (57 to 63 atoms): 233 to 332 s each on 16 vCPUs (AMD EPYC).", "r²SCAN+rVV10 single point in our DFT code, 2 runs (57 to 63 atoms): 119 to 235 s each on 16 vCPUs (AMD EPYC, Intel Xeon).", "r²SCAN+rVV10 single points on the whole and its two parts in our DFT code (57 atoms): 161 s on 16 vCPUs (AMD EPYC).", "r²SCAN+rVV10 single points on the whole and its two parts in our DFT code (63 atoms): 189 s on 16 vCPUs (AMD EPYC).", "single point in r²SCAN+rVV10, in our DFT code, 2 runs (36 to 42 atoms): 63 to 103 s each on 8 vCPUs (AMD EPYC)."]}